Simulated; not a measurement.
{"formula": "HoOF", "space_group": "R-3m", "property": "surface energy and band edges", "of": {"face": "(0 1 -1 2)", "termination": "OF, with Ho at 0.71 Å beneath it as cut"}, "method": {"name": "r²SCAN on a slab, with HSE06 for the band edges that are marked so", "program": "our DFT code", "known_error": "In our tests on ten faces, ionisation energies were on average 0.4 eV off in HSE06 and 0.8 in r²SCAN, and up to 1.1 and 1.7 too low (MgO), and seven faces' affinities 0.3 and 0.4 eV off on average, and up to 0.9 and 1.2; the surface energy is untested."}, "notes": ["The band edges are the crystal's own, and leave out the face's states in the gap.", "The cut breaks 8.0 Ho–F (2.41 Å) and 8.0 Ho–O (2.24 Å) bonds per nm², for the two new faces together.", "The band edges leave out the 4f levels of Ho, which may really lie in the gap and set the ionisation energy or the affinity.", "The slab is bare and stoichiometric. A learned potential (PET-OMat) chose its cut and starting positions, from which r²SCAN relaxed it, with its middle held. A reconstruction may have been missed.", "The remaining notes are on the crystal's structure and ground state.", "Ho is calculated as trivalent, with its 4f electrons held in the core, so their moment and levels are left out. Its PAW file is pslibrary's, regenerated with an added f projector that was set by agreement with VASP.", "The gap in r²SCAN is usually too narrow, but the 4f levels that are left out, above all Pr's and Tb's, can really lie inside a wide gap, and make the real one narrower still."], "caution": "The crystal's structure or ground state is in some doubt; see the notes after the results.", "values": {"surface_energy_J_per_m2": 0.9, "ionisation_energy_eV": 6.93, "electron_affinity_eV": 1.29, "ionisation_energy_hse06_eV": 7.65, "electron_affinity_hse06_eV": 0.88, "gap_at_face_eV": 5.33, "filled_surface_states_above_valence_top_eV": 0.3, "tensile_surface_stress_averaged_over_directions_N_per_m": 2.6, "outer_atoms_move_out_from_slab_middle_A": {"F": 0.12, "O": -0.08}}, "structure": {"cell": {"a": 3.765, "c": 18.729}, "sites": [["Ho", "6c", 0, 0, 0.2416], ["O", "6c", 0, 0, 0.1212], ["F", "6c", 0, 0, 0.3695]], "relaxed_in": "r²SCAN", "starting_structure": "a calculated one from the Materials Project", "slab": {"atoms": 42, "thickness_A": 21.6, "surface_cell": {"a": 3.77, "b": 6.61, "gamma": 90.0}}}, "ground_state": {"method": "r²SCAN", "program": "our DFT code", "energy_above_hull_meV_per_atom": 0, "magnetic_order_without_4f_moments": "none"}, "notes_on_the_results": {"notes": ["The remaining notes are on the crystal's structure and ground state.", "Only estimates put some other structures of this formula higher, so one may still be lower. They rest on stored DFT results in VASP's r²SCAN, shifted by a fit to the scale of our DFT code's r²SCAN. Only the shift depends on structures that a learned potential relaxed."]}, "run_times": {"this_property": ["The learned potential PET-OMat, first guess at the structure, which DFT may not use (6 atoms): 8 s on 4 vCPUs (AMD EPYC).", "The learned potential PET-OMat, screening and relaxations of candidate slabs, 3 runs (at most 128 atoms): from 34 s (1 face) to 1.9 min (13 faces) on 16 vCPUs, summing to 3.1 min.", "Our DFT code, r²SCAN relaxation in a fixed cell (12 atoms, 25 k-points, cell with vacuum, 4 steps): 6 s on 4 vCPUs (Intel Xeon 6975P-C).", "Our DFT code, r²SCAN single point, 2 runs: 4 s (6 atoms, 144 k-points) and 12 s (12 atoms, 36 k-points, cell with vacuum) on 4 vCPUs.", "Our DFT code, r²SCAN relaxation in a fixed cell (18 atoms, 25 k-points, cell with vacuum, 3 steps): 13 s on 4 vCPUs (AMD EPYC).", "Our DFT code, r²SCAN relaxation in a fixed cell, 4 runs (15 k-points, cell with vacuum): from 14 s (30 atoms, 5 steps) to 24 s (42 atoms, 5 steps) on 16 vCPUs (AMD EPYC), summing to 69 s.", "Our DFT code, r²SCAN single point, 6 runs: from 7 s (12 atoms, 16 k-points, cell with vacuum) to 21 s (30 atoms, 8 k-points, cell with vacuum) on 4 vCPUs (AMD EPYC), summing to 78 s.", "Our DFT code, r²SCAN single point, 4 runs (cell with vacuum): from 10 s (30 atoms, 24 k-points) to 28 s (42 atoms, 24 k-points) on 16 vCPUs (AMD EPYC), summing to 76 s.", "Our DFT code, r²SCAN single point with band energies, 3 runs: from 5 s (6 atoms, 64 k-points, bands at 1 k-point) to 19 s (18 atoms, 36 k-points, bands at 16 k-points, cell with vacuum) on 4 vCPUs (AMD EPYC), summing to 29 s.", "Our DFT code, r²SCAN single point with band energies, 2 runs (42 atoms, cell with vacuum): 28 s (24 k-points, bands at 26 k-points) and 41 s (36 k-points, bands at 32 k-points) on 16 vCPUs (AMD EPYC).", "Our DFT code, HSE06 single point with band energies (6 atoms, 64 k-points, bands at 2 k-points): 11 s on 16 vCPUs (AMD EPYC).", "Our DFT code, HSE06 single point, 3 runs (cell with vacuum): from 16 s (12 atoms, 16 k-points) to 3.6 min (30 atoms, 8 k-points) on 16 vCPUs (AMD EPYC), summing to 7.3 min.", "Together these used 3.9 vCPU-hours.", "These runs were for 3 cuts of its faces together."]}}